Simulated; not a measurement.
{"material": "amorphous Zr₆₀Ti₄₀ oxide", "nominal_atomic_percent": {"O": 66.67, "Ti": 13.33, "Zr": 20.0}, "how_its_cells_were_made": "The learned potential PET-MAD-S 1.6 cooled 6 melts of about 100 atoms (starting temperature 3300 to 3900 K) at 72 to 86 K/ps, with its pressure corrected to DFT's, to 45% of their starting temperature, and then to 300 K in a few ps. VASP, in r²SCAN+rVV10 without spin, then relaxed each glass's atoms and volume at 0 K. Springs kept the hot anions from pairing. So fast a quench leaves more disorder than a real glass has, and the composition may really crystallise or unmix.", "cell": "Number 6 of 6. One cell's values scatter about the glass's.", "atoms_in_the_cell": {"O": 66, "Ti": 13, "Zr": 20}, "structure": {"method": "A learned potential's quench, last relaxed in r²SCAN+rVV10 by our DFT code.", "cubic_cell_side_angstrom": 10.63, "positions_angstrom": {"O": [[8.28, 4.76, 7.56], [5.15, 7.99, 4.12], [4.21, 8.45, 7.03], [1.29, 8.11, 8.82], [9.74, 9.66, 9.8], [2.17, 3.46, 0.26], [7.84, 0.75, 7.05], [9.67, 3.87, 10.04], [4.62, 0.55, 6.62], [1.11, 5.49, 9.77], [8.16, 8.94, 7.79], [1.88, 4.56, 2.52], [7.42, 3.01, 2.4], [10.14, 3.36, 6.71], [3.19, 6.08, 8.52], [10.23, 2.25, 1.3], [8.26, 0.83, 0.51], [4.24, 5.53, 5.67], [1.84, 8.06, 5.6], [0.27, 8.02, 3.71], [9.93, 1.27, 8.82], [10.4, 9.01, 6.5], [4.81, 4.88, 2.92], [2.04, 0.06, 6.89], [9.92, 5.46, 4.68], [4.32, 2.9, 4.88], [5.86, 9.89, 8.75], [1.92, 0.84, 9.35], [7.03, 2.18, 9.49], [6.57, 9.66, 5.69], [5.78, 7.22, 9.12], [1.9, 0.94, 1.37], [4.36, 0.05, 0.86], [3.6, 5.78, 0.37], [7.37, 9.21, 10.62], [4.05, 10.38, 3.74], [4.43, 1.37, 9.09], [9.14, 6.63, 9.74], [6.28, 1.16, 4.3], [10.35, 6.49, 7.17], [10.09, 10.24, 1.8], [0.71, 6.68, 1.25], [3.63, 8.83, 9.63], [8.85, 8.08, 1.77], [6.46, 9.65, 2.3], [6.84, 4.24, 4.79], [3.68, 8.22, 1.44], [6.97, 4.73, 0.12], [5.79, 4.8, 8.39], [10.08, 3.02, 3.9], [3.64, 3.49, 7.69], [1.77, 5.15, 5.9], [1.36, 9.1, 0.83], [1.4, 10.46, 3.75], [8.71, 0.02, 3.78], [10.45, 0.67, 5.62], [1.75, 2.63, 5.64], [9.2, 4.86, 1.66], [6.53, 6.53, 6.24], [4.46, 3.7, 10.12], [1.26, 3.47, 8.38], [6.19, 2.83, 6.94], [7.44, 6.1, 3.01], [8.64, 7.94, 5.12], [4.19, 2.64, 1.92], [6.02, 6.93, 0.85]], "Ti": [[5.43, 5.64, 10.1], [3.25, 3.8, 5.96], [1.25, 9.81, 5.52], [5.5, 2.87, 8.7], [2.69, 4.4, 9.19], [10.22, 7.24, 5.34], [5.67, 9.73, 3.97], [3.45, 4.43, 1.73], [6.76, 4.72, 6.8], [8.14, 9.87, 1.57], [0.06, 8.24, 1.98], [6.18, 1.09, 6.14], [0.44, 3.91, 5.29]], "Zr": [[5.79, 6.18, 4.21], [7.98, 6.43, 0.86], [0.25, 0.55, 0.03], [0.48, 4.54, 0.91], [2.26, 7.45, 10.43], [5.58, 2.85, 3.38], [10.39, 1.03, 3.34], [2.91, 9.93, 2.16], [10.17, 4.79, 8.34], [0.74, 1.68, 7.49], [8.71, 9.97, 5.75], [3.4, 1.72, 0.19], [7.92, 0.08, 9.11], [3.67, 10.28, 8.18], [6.22, 8.24, 7.41], [8.51, 4.45, 3.57], [5.32, 8.83, 0.18], [8.24, 2.93, 0.49], [3.01, 6.83, 6.64], [9.96, 8.06, 8.55]]}}, "density": {"method": "The volume that VASP's r²SCAN+rVV10 gave after the learned potential's quench.", "known_error": "It was 4% from the measured density (root mean square) in 45 oxide glasses and dense films.", "g_per_cm3": 4.84}, "thermal_conductivity": {"method": "Calculated by the harmonic theory of Allen and Feldman, in r²SCAN+rVV10 without spin, by our plane-wave PAW DFT code. That relaxed the cell's atoms again at its volume, to 0.003 eV/Å, and found its force constants by perturbation theory, at 500 eV and Γ. They were interpolated to 4×4×4 wavevectors, with the long-ranged forces of the Born charges. A mode's diffusivity sums its couplings to the others by the heat flux, and we gave that sum's delta function a Gaussian's standard deviation of 1.2 meV, which is four spacings of the lower half of the modes. The modes have Bose–Einstein statistics, and the structure is frozen at every temperature. Anharmonicity, the long free paths of sound waves, any electrons' heat and a film's interfaces are left out.", "known_error": "It usually reads low, and it failed its check on films. For about 55 bulk oxide glasses at room temperature, it gave a median 0.8 of the measured value, and 0.65 to 1.1 for eight in ten. About a quarter of those were measured as diffusivities, which we multiplied by our own heat capacities. For 19 oxide and nitride films the median was 0.8 too, but that range was 0.5 to 1.6, and it predicted the changes between one laboratory's films no better than assuming none. In–Zn and In–Ga–Zn oxides read 0.45 to 0.75, and no oxide of Hf or Zr could be checked. Other temperatures are nearly unchecked, and the cold values can be much lower still, as Si₃N₄'s was at 100 K.", "at_300_k_w_per_m_k": 1.08, "along_x_y_and_z_at_300_k_w_per_m_k": [1.18, 1.01, 1.04], "by_temperature_w_per_m_k": {"100 K": 0.506, "150 K": 0.727, "200 K": 0.886, "250 K": 0.999, "300 K": 1.08, "400 K": 1.18, "500 K": 1.23, "600 K": 1.27}}, "dielectric_response": {"method": "Perturbation theory in r²SCAN+rVV10 by our DFT code, on a shifted 2×2×2 mesh, with the ions' part from the harmonic modes at Γ. One soft mode can dominate that part in a cell.", "known_error": "These weren't themselves checked against measurements. In 356 oxide cells both constants were a median 2% above those of a method in VASP, whose static constant erred by about 25% against measured oxides. That one was 1.6 to 1.8 times too high for five of nine films with much La or Zr, and only 0.4 to 0.6 of the four highest measured constants, those of Nb₂O₅, SrTa₂O₆, LaLuO₃ and a bismuth borate.", "electronic_dielectric_constant": 4.91, "static_dielectric_constant": 23.4, "mean_born_charges_e": {"O": -2.56, "Ti": 4.78, "Zr": 5.35}}, "run_times": ["r²SCAN+rVV10 relaxation, perturbation theory with a field and Allen–Feldman sums in our DFT code (99 atoms): 433 s on 16 vCPUs (AMD EPYC)."]}